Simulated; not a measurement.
{"formula": "MgCd2Se2S", "space_group": "Cmc2_1", "property": "surface energy and band edges", "of": {"face": "(3 1 0)", "termination": "CdSe, with MgCdSeS at 0.13 Å beneath it as cut"}, "method": {"name": "r²SCAN+rVV10 on a slab, with HSE06 for the band edges that are marked so", "program": "dft", "known_error": "In our tests on ten faces, ionisation energies were on average 0.4 eV off in HSE06 and 0.8 in r²SCAN, and up to 1.1 and 1.7 too low (MgO), and seven faces' affinities 0.3 and 0.4 eV off on average, and up to 0.9 and 1.2; the surface energy is untested."}, "notes": ["The band edges are the crystal's own, and leave out the face's states in the gap.", "The cut breaks 2.3 Cd–S (2.54 Å), 2.3 Cd–Se (2.64 Å) and 2.3 Mg–Se (2.56 Å) bonds per nm², for the two new faces together.", "The slab is bare and stoichiometric. A learned potential (PET-OMat) chose its cut and starting positions, from which r²SCAN+rVV10 relaxed it, with its middle held. A reconstruction may have been missed.", "The remaining notes are on the crystal's structure and ground state.", "The gap in r²SCAN+rVV10 is typically 20 to 30% too narrow, by our tests."], "structure": {"cell": {"a": 12.679, "b": 7.286, "c": 6.844}, "sites": [["Mg", "4a", 0, 0.153, 0], ["Cd", "8b", 0.1608, 0.3266, 0.4818], ["Se", "8b", 0.1607, 0.327, 0.869], ["S", "4a", 0, 0.1538, 0.3571]], "relaxed_in": "r²SCAN+rVV10", "starting_structure": "a calculated one from the Alexandria database", "slab": {"atoms": 60, "thickness_A": 18.3, "surface_cell": {"a": 6.84, "b": 12.63, "gamma": 90.0}}}, "values": {"surface_energy_J_per_m2": 0.52, "ionisation_energy_eV": 6.37, "electron_affinity_eV": 4.41, "ionisation_energy_hse06_eV": 6.68, "electron_affinity_hse06_eV": 4.21, "gap_at_face_eV": 1.77, "filled_surface_states_above_valence_top_eV": 0.19, "tensile_surface_stress_averaged_over_directions_N_per_m": 0.0, "outer_atoms_move_out_from_slab_middle_A": {"Se": 0.22, "Cd": -0.6}}, "ground_state": {"method": "r²SCAN+rVV10", "program": "dft", "energy_above_hull_meV_per_atom": 42, "magnetic_order": "none"}, "run_times": {"this_property": ["The learned potential PET-OMat, first guess at the structure, which DFT may not use (12 atoms): 9 s on 4 vCPUs (AMD EPYC).", "The learned potential PET-OMat, screening and relaxations of candidate slabs, 3 runs (at most 128 atoms): from 55 s (1 face) to 4.4 min (12 faces) on 16 vCPUs (AMD EPYC), summing to 6.7 min.", "r²SCAN+rVV10 relaxation in a fixed cell, 8 runs (cell with vacuum): from 22 s (24 atoms, 9 k-points, 4 steps) to 64 s (60 atoms, 6 k-points, 6 steps) on 16 vCPUs (AMD EPYC), summing to 4.3 min.", "r²SCAN+rVV10 single point, 9 runs: from 16 s (24 atoms, 4 k-points, cell with vacuum) to 35 s (24 atoms, 9 k-points, cell with vacuum) on 4 vCPUs (AMD EPYC), summing to 3.3 min.", "r²SCAN+rVV10 single point, 7 runs (cell with vacuum): from 13 s (36 atoms, 9 k-points) to 33 s (60 atoms, 6 k-points) on 16 vCPUs (AMD EPYC), summing to 2.5 min.", "r²SCAN+rVV10 single point with band energies, 4 runs (cell with vacuum): from 29 s (36 atoms, 9 k-points, bands at 20 k-points) to 1.9 min (60 atoms, 6 k-points, bands at 14 k-points) on 16 vCPUs (AMD EPYC), summing to 3.9 min.", "r²SCAN+rVV10 single point with band energies, 2 runs (12 atoms, bands at 1 k-point): 13 s (3×3×3 k-mesh) and 16 s (36 k-points) on 4 vCPUs (AMD EPYC).", "HSE06 single point with band energies (12 atoms, 36 k-points, bands at 1 k-point): 30 s on 16 vCPUs (AMD EPYC).", "HSE06 single point, 4 runs (cell with vacuum): from 32 s to 51 s (both of those: 24 atoms, 4 k-points) on 16 vCPUs (AMD EPYC), summing to 2.8 min.", "Together these used 5.8 vCPU-hours.", "These runs were for 4 cuts of its faces together."]}}